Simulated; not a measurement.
{"formula": "CuInHfS3", "space_group": "P2_1/m", "property": "band gap", "method": {"name": "HSE06, without phonons or spin–orbit coupling, but for the values that name the coupling", "program": "dft", "known_error": "In our tests on nine compounds of Cu with an early transition metal, HSE06 was usually too wide, by 0.3 eV on average, and in two such oxides of Ag it was within 0.25."}, "notes": ["HSE06's band edges were sought on its k-mesh, at points where the ground state's bands lie at or near their edges, and where its own levels pointed to a narrower gap. So a place that symmetry doesn't fix is usually taken from those bands, and is only rough.", "The change that spin–orbit coupling makes to the gap is from HSE06 made self-consistent with it.", "Coordinates of k are in the reciprocal axes of the conventional cell."], "structure": {"cell": {"a": 7.821, "b": 3.697, "c": 9.82, "beta": 112.63}, "sites": [["Cu", "2e", 0.0753, 0.25, 0.1013], ["In", "2e", 0.2786, 0.25, 0.8087], ["Hf", "2e", 0.6941, 0.25, 0.6623], ["S", "2e", 0.0834, 0.25, 0.3378], ["S", "2e", 0.5529, 0.25, 0.3741], ["S", "2e", 0.7597, 0.25, 0.9316]], "relaxed_in": "r²SCAN", "starting_structure": "a calculated one from the Open Quantum Materials Database"}, "values": {"band_gap_eV": 1.44, "gap_type": "indirect", "valence_top_at": "zone-boundary point k = (0.5, 0, −0.5)", "conduction_bottom_at": "near k = (0.07, 0, 0.28)", "least_direct_gap_eV": 1.55, "least_direct_gap_at": "near k = (0.07, 0, 0.19)", "band_gap_with_spin_orbit_eV": 1.43, "least_direct_gap_with_spin_orbit_eV": 1.55}, "ground_state": {"method": "r²SCAN", "program": "dft", "energy_above_hull_meV_per_atom": 58, "band_gap_eV": 0.8, "band_gap_with_spin_orbit_eV": 0.8, "magnetic_order": "none"}, "run_times": {"this_property": ["HSE06 single point with band energies, 2 runs (12 atoms): 14 s (18 k-points, bands at 3 k-points) and 30 s (70 k-points, bands at 8 k-points) on 16 vCPUs (AMD EPYC).", "HSE06+SOC single point with band energies (12 atoms, 18 k-points, bands at 3 k-points): 1.7 min on 16 vCPUs (AMD EPYC).", "Together these used 39 vCPU-minutes."]}}